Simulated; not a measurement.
{"series": "Co(Me-amd)2* + H* → Co(Me-amd)* + HMe-amd* (HMe-amd is N,N'-dimethylacetamidine, C4H10N2) (Me-amd is N,N'-dimethylacetamidinate, C4H9N2) on CoSi₂(111)", "what_changes": "the layer that covers the face", "about": "These values are gathered from the members' own records, and the series may have further members that aren't given here. A pair of members is compared in the methods that have both. The methods disagree on it if two put it in opposite orders, each by more than any stated margin, and it's otherwise too close to tell if one is within that margin. Signs are counted likewise. A percentage is null where the mean size is within the margin. Agreement between methods doesn't show that they're right.", "quantities": [{"quantity": "the top above the reactants, in eV", "methods_and_checks": ["Plane-wave PAW DFT. rev-vdW-DF2 made the structures and vibrations, from starts that learned potentials proposed, and r²SCAN+rVV10, optB88-vdW and RPBE are single points on those structures. optB88-vdW is close kin to rev-vdW-DF2, so their agreement shows little. RPBE has no dispersion, so it binds large fragments too weakly, to the slab and to each other. A star marks what is adsorbed. Energies are electronic, with no zero-point energy unless they say so. PET-MAD ran with D3 dispersion. A covered cell keeps its whole layer, and no barrier to getting through that is counted. Against 15 barriers of small molecules on Ru, Rh, Ir and NiAl, derived from measurements (three are those of functionals that match molecular beams, one of them RPBE), the mean absolute error was 0.41 eV (46% of the mean size) in rev-vdW-DF2, 0.50 (55%) in r²SCAN+rVV10, 0.35 (39%) in optB88-vdW and 0.16 (18%) in RPBE. On average rev-vdW-DF2 put the 7 from the gas 0.56 eV (77%) too low, the 5 splittings on the surface 0.29 eV (31%) too low and the 3 recombinations 0.28 eV (22%) too high. In rev-vdW-DF2, 29 differences between them of over 0.2 eV (0.87 on average) were 58% off, and 86% had the right sign. So rev-vdW-DF2 missed our pass mark (0.2 eV and 25%, with differences under 50% off and 85% right in sign). RPBE met it. Trends between faces are barely tested. No measured case had a halogen, a precursor or a large ligand, or was on Mo or a silicide. That check is of clean faces. Among spectators only two values were checked, water's binding among O on Ru and CO's barrier to burning among O on Rh (with 0.44 of a layer, against the measured 0.5), and the mean absolute error was 0.18 eV (20% of the mean size) in rev-vdW-DF2, 0.33 (37%) in r²SCAN+rVV10, 0.18 (21%) in optB88-vdW and 0.27 (30%) in RPBE. These are too few for a pass."], "members": [{"member": "none", "rev-vdW-DF2": 0.78, "r²SCAN+rVV10": 0.87, "optB88-vdW": 0.83, "RPBE": 0.77}, {"member": "H*, 12 in the cell, or 8.1 a nm²", "note": "Its own record lists doubts. ", "rev-vdW-DF2": 1.26, "r²SCAN+rVV10": 1.03, "optB88-vdW": 1.54, "RPBE": 1.26}], "agreement": {"margin": 0.05, "all methods but RPBE": {"on_each_member's_sign": {"agree": 2, "disagree": 0}, "on_each_pair's_order": {"agree": 1, "disagree": 0}}, "all methods": {"on_each_member's_sign": {"agree": 2, "disagree": 0}, "on_each_pair's_order": {"agree": 1, "disagree": 0}}, "r²SCAN+rVV10 against rev-vdW-DF2": {"on_each_member's_sign": {"agree": 2, "disagree": 0}, "on_each_pair's_order": {"agree": 1, "disagree": 0}, "mean_difference": -0.07, "mean_absolute_difference_as_percent_of_the_mean_size": 15.7, "mean_absolute_difference_in_changes_between_members_as_percent_of_their_mean_size": 66.7}, "optB88-vdW against rev-vdW-DF2": {"on_each_member's_sign": {"agree": 2, "disagree": 0}, "on_each_pair's_order": {"agree": 1, "disagree": 0}, "mean_difference": 0.165, "mean_absolute_difference_as_percent_of_the_mean_size": 16.2, "mean_absolute_difference_in_changes_between_members_as_percent_of_their_mean_size": 47.9}, "RPBE against rev-vdW-DF2": {"on_each_member's_sign": {"agree": 2, "disagree": 0}, "on_each_pair's_order": {"agree": 1, "disagree": 0}, "mean_difference": -0.005, "mean_absolute_difference_as_percent_of_the_mean_size": 0.5, "mean_absolute_difference_in_changes_between_members_as_percent_of_their_mean_size": 2.1}}}]}